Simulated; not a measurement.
{"material": "amorphous Zn₀.₉Al₀.₁O₁.₀₅ on GaN", "family": "amorphous insulators on GaN and silicon carbide", "design": {"channel": "GaN", "host": "Zn", "guest": "Al", "share": 0.1, "nitrogen": 0}, "what": "one periodic stack of amorphous Zn₀.₉Al₀.₁O₁.₀₅ and GaN(0001), with two interfaces", "formula": "Al8Ga120Zn67H18N120O88", "method": "Quenched from the melt with the learned potential PET-MAD, and partly relaxed in r²SCAN with the channel's inner planes held. The barriers use this stack's line-up, HSE06 edges for the channel, and dielectric-dependent PBE0 edges for the vibrating glass. The channel is two mirrored halves, whose backs are capped with hydrogen and face each other across a gap.", "check_against_measurements": {"summary": "Barriers for holes were compared with 18 photoemission values from three groups, mostly of simple oxides on GaN. A change of insulator within one group's values was 0.63 eV off, against 1.03 eV for predicting no change, but among the metal oxides alone it was hardly better than predicting no change. Barriers for electrons failed the same check (1.6 eV off, no better than no change), and oxynitrides, the interface's own dipole and the other properties are unchecked.", "properties": {"barrier for holes": {"bar": "missed, with an error in a change of 0.63 eV, where 0.5 was allowed and predicting no change gives 1.03", "least_change_taken_as_resolved": "0.65 eV"}}, "failed": {"barrier for electrons": "an error in a change of 1.63 eV, against a bar of 0.50 and 1.60 for predicting no change"}}, "known_limit": "Against 12 measured cases on GaN and SiC, ten of this method's conduction edges were within about 0.8 eV, as often high as low. MgO's was about 3 eV too low, and that of an oxide of Al and Ti 1.5 eV too high. So a change in the barrier for electrons between insulators was no better than predicting none.", "caveats": ["By our own rule, a cell is partly crystallised if its cations' strongest Bragg peak is over half a perfect crystal's. Glassy ones have 0.15 to 0.4 of it, and some lie between.", "The hybrid's gaps of these glasses can miss those of real films by about 2 eV either way. Silica's is 9.9 eV against a measured 8.9 (Afanas'ev and Stesmans, 2000), and MgO's barriers on GaN are 2.3 eV for holes and 0.1 for electrons, against a measured 1.2 and 2.8 (Supardan and colleagues, 2019)."], "against_photoemission": "This very pair wasn't compared. In the check's ZnO on GaN, the barrier for holes is 0.71 eV below one group's measured value. This design may miss by another amount.", "quench_ps": 14.1, "partly_crystallised": false, "strongest_bragg_peak_of_the_cations": 0.277, "barriers_ev": {"electrons": -0.473, "holes": 0.662}, "r2scan_gap_at_one_k_point_ev": 1.594, "largest_force_left_ev_angstrom": 0.059, "structure_from_learned_potential": {"lattice_angstrom": [[9.567, 5.524, 0.0], [-9.567, 5.524, 0.0], [0.0, 0.0, 49.647]], "sites_fractional": [["Ga", 0.9929, 0.4965, 0.565], ["Ga", 0.1631, 0.8294, 0.5655], ["Ga", 0.9973, 0.0021, 0.5662], ["Ga", 0.1627, 0.3346, 0.5638], ["Ga", 0.3303, 0.6663, 0.5647], ["Ga", 0.3271, 0.1631, 0.5651], ["Ga", 0.4981, 0.5017, 0.5655], ["Ga", 0.6667, 0.8332, 0.5644], ["Ga", 0.4954, 0.9956, 0.5641], ["Ga", 0.6568, 0.3301, 0.5666], ["Ga", 0.83, 0.6648, 0.5672], ["Ga", 0.827, 0.1641, 0.5648], ["N", 0.161, 0.6625, 0.5521], ["N", 0.3286, 0.9976, 0.5522], ["N", 0.1631, 0.1664, 0.5522], ["N", 0.3318, 0.5004, 0.5521], ["N", 0.4986, 0.831, 0.5516], ["N", 0.4934, 0.3322, 0.5528], ["N", 0.6659, 0.6652, 0.5526], ["N", 0.832, 0.0007, 0.552], ["N", 0.6612, 0.1661, 0.5525], ["N", 0.8256, 0.497, 0.5532], ["N", 0.9962, 0.8327, 0.5536], ["N", 0.9939, 0.331, 0.552], ["Ga", 0.166, 0.6661, 0.5129], ["Ga", 0.3326, 0.9997, 0.5129], ["Ga", 0.1661, 0.1663, 0.5129], ["Ga", 0.3337, 0.5003, 0.5128], ["Ga", 0.5, 0.833, 0.5126], ["Ga", 0.4994, 0.3332, 0.5132], ["Ga", 0.667, 0.6663, 0.5131], ["Ga", 0.8336, 0.0003, 0.5129], ["Ga", 0.6661, 0.1671, 0.5131], ["Ga", 0.832, 0.4997, 0.5135], ["Ga", 0.9993, 0.8332, 0.5137], ["Ga", 0.9991, 0.3331, 0.5127], ["N", 0.0, 0.5, 0.4999], ["N", 0.1667, 0.8333, 0.4999], ["N", 0.0, 0.0, 0.4999], ["N", 0.1667, 0.3333, 0.4999], ["N", 0.3333, 0.6667, 0.4999], ["N", 0.3333, 0.1667, 0.4999], ["N", 0.5, 0.5, 0.4999], ["N", 0.6667, 0.8333, 0.4999], ["N", 0.5, 0.0, 0.4999], ["N", 0.6667, 0.3333, 0.4999], ["N", 0.8333, 0.6667, 0.4999], ["N", 0.8333, 0.1667, 0.4999], ["Ga", 0.0, 0.5, 0.4605], ["Ga", 0.1667, 0.8333, 0.4605], ["Ga", 0.0, 0.0, 0.4605], ["Ga", 0.1667, 0.3333, 0.4605], ["Ga", 0.3333, 0.6667, 0.4605], ["Ga", 0.3333, 0.1667, 0.4605], ["Ga", 0.5, 0.5, 0.4605], ["Ga", 0.6667, 0.8333, 0.4605], ["Ga", 0.5, 0.0, 0.4605], ["Ga", 0.6667, 0.3333, 0.4605], ["Ga", 0.8333, 0.6667, 0.4605], ["Ga", 0.8333, 0.1667, 0.4605], ["N", 0.1667, 0.6667, 0.4476], ["N", 0.3333, 1.0, 0.4476], ["N", 0.1667, 0.1667, 0.4476], ["N", 0.3333, 0.5, 0.4476], ["N", 0.5, 0.8333, 0.4476], ["N", 0.5, 0.3333, 0.4476], ["N", 0.6667, 0.6667, 0.4476], ["N", 0.8333, 1.0, 0.4476], ["N", 0.6667, 0.1667, 0.4476], ["N", 0.8333, 0.5, 0.4476], ["N", 0.0, 0.8333, 0.4476], ["N", 1.0, 0.3333, 0.4476], ["Ga", 0.1667, 0.6667, 0.4082], ["Ga", 0.3333, 1.0, 0.4082], ["Ga", 0.1667, 0.1667, 0.4082], ["Ga", 0.3333, 0.5, 0.4082], ["Ga", 0.5, 0.8333, 0.4082], ["Ga", 0.5, 0.3333, 0.4082], ["Ga", 0.6667, 0.6667, 0.4082], ["Ga", 0.8333, 1.0, 0.4082], ["Ga", 0.6667, 0.1667, 0.4082], ["Ga", 0.8333, 0.5, 0.4082], ["Ga", 0.0, 0.8333, 0.4082], ["Ga", 1.0, 0.3333, 0.4082], ["N", 0.0, 0.5, 0.3953], ["N", 0.1667, 0.8333, 0.3953], ["N", 0.0, 0.0, 0.3953], ["N", 0.1667, 0.3333, 0.3953], ["N", 0.3333, 0.6667, 0.3953], ["N", 0.3333, 0.1667, 0.3953], ["N", 0.5, 0.5, 0.3953], ["N", 0.6667, 0.8333, 0.3953], ["N", 0.5, 0.0, 0.3953], ["N", 0.6667, 0.3333, 0.3953], ["N", 0.8333, 0.6667, 0.3953], ["N", 0.8333, 0.1667, 0.3953], ["Ga", 0.0, 0.5, 0.3559], ["Ga", 0.1667, 0.8333, 0.3559], ["Ga", 0.0, 0.0, 0.3559], ["Ga", 0.1667, 0.3333, 0.3559], ["Ga", 0.3333, 0.6667, 0.3559], ["Ga", 0.3333, 0.1667, 0.3559], ["Ga", 0.5, 0.5, 0.3559], ["Ga", 0.6667, 0.8333, 0.3559], ["Ga", 0.5, 0.0, 0.3559], ["Ga", 0.6667, 0.3333, 0.3559], ["Ga", 0.8333, 0.6667, 0.3559], ["Ga", 0.8333, 0.1667, 0.3559], ["N", 0.1667, 0.6667, 0.343], ["N", 0.3333, 1.0, 0.343], ["N", 0.1667, 0.1667, 0.343], ["N", 0.3333, 0.5, 0.343], ["N", 0.5, 0.8333, 0.343], ["N", 0.5, 0.3333, 0.343], ["N", 0.6667, 0.6667, 0.343], ["N", 0.8333, 1.0, 0.343], ["N", 0.6667, 0.1667, 0.343], ["N", 0.8333, 0.5, 0.343], ["N", 0.0, 0.8333, 0.343], ["N", 1.0, 0.3333, 0.343], ["H", 0.3333, 1.0, 0.3225], ["H", 0.1667, 0.1667, 0.3225], ["H", 0.3333, 0.5, 0.3225], ["H", 0.5, 0.8333, 0.3225], ["H", 0.6667, 0.6667, 0.3225], ["H", 0.6667, 0.1667, 0.3225], ["H", 0.8333, 0.5, 0.3225], ["H", 0.0, 0.8333, 0.3225], ["H", 1.0, 0.3333, 0.3225], ["Ga", 0.9998, 0.4989, 0.9986], ["Ga", 0.1685, 0.8341, 0.0003], ["Ga", 0.0053, 0.0011, 0.0004], ["Ga", 0.1722, 0.3366, 0.0004], ["Ga", 0.3351, 0.6675, 0.0009], ["Ga", 0.3386, 0.171, 0.0018], ["Ga", 0.5058, 0.5072, 0.0007], ["Ga", 0.671, 0.8381, 0.9991], ["Ga", 0.4999, 0.0014, 0.0009], ["Ga", 0.6676, 0.3363, 0.9998], ["Ga", 0.8336, 0.6682, 0.9984], ["Ga", 0.8372, 0.1698, 0.0015], ["N", 0.1668, 0.6659, 0.0124], ["N", 0.3345, 0.0014, 0.0137], ["N", 0.1688, 0.1688, 0.0132], ["N", 0.3361, 0.5027, 0.0132], ["N", 0.503, 0.8347, 0.0127], ["N", 0.5041, 0.3395, 0.0135], ["N", 0.6709, 0.6734, 0.013], ["N", 0.8375, 0.0012, 0.0127], ["N", 0.6676, 0.1681, 0.0128], ["N", 0.8359, 0.503, 0.0122], ["N", 0.0016, 0.8331, 0.0124], ["N", 0.0049, 0.3359, 0.0132], ["Ga", 0.1662, 0.6661, 0.052], ["Ga", 0.3334, 0.9999, 0.0527], ["Ga", 0.1666, 0.1669, 0.0525], ["Ga", 0.3337, 0.5002, 0.0525], ["Ga", 0.5009, 0.8334, 0.0522], ["Ga", 0.501, 0.3345, 0.0525], ["Ga", 0.6677, 0.6679, 0.0521], ["Ga", 0.8337, 0.9996, 0.0522], ["Ga", 0.6666, 0.1671, 0.0523], ["Ga", 0.834, 0.5008, 0.0517], ["Ga", 0.9998, 0.8328, 0.052], ["Ga", 0.0011, 0.3343, 0.0523], ["N", 0.0, 0.5, 0.0652], ["N", 0.1667, 0.8333, 0.0652], ["N", 0.0, 0.0, 0.0652], ["N", 0.1667, 0.3333, 0.0652], ["N", 0.3333, 0.6667, 0.0652], ["N", 0.3333, 0.1667, 0.0652], ["N", 0.5, 0.5, 0.0652], ["N", 0.6667, 0.8333, 0.0652], ["N", 0.5, 0.0, 0.0652], ["N", 0.6667, 0.3333, 0.0652], ["N", 0.8333, 0.6667, 0.0652], ["N", 0.8333, 0.1667, 0.0652], ["Ga", 0.0, 0.5, 0.1046], ["Ga", 0.1667, 0.8333, 0.1046], ["Ga", 0.0, 0.0, 0.1046], ["Ga", 0.1667, 0.3333, 0.1046], ["Ga", 0.3333, 0.6667, 0.1046], ["Ga", 0.3333, 0.1667, 0.1046], ["Ga", 0.5, 0.5, 0.1046], ["Ga", 0.6667, 0.8333, 0.1046], ["Ga", 0.5, 0.0, 0.1046], ["Ga", 0.6667, 0.3333, 0.1046], ["Ga", 0.8333, 0.6667, 0.1046], ["Ga", 0.8333, 0.1667, 0.1046], ["N", 0.1667, 0.6667, 0.1175], ["N", 0.3333, 1.0, 0.1175], ["N", 0.1667, 0.1667, 0.1175], ["N", 0.3333, 0.5, 0.1175], ["N", 0.5, 0.8333, 0.1175], ["N", 0.5, 0.3333, 0.1175], ["N", 0.6667, 0.6667, 0.1175], ["N", 0.8333, 1.0, 0.1175], ["N", 0.6667, 0.1667, 0.1175], ["N", 0.8333, 0.5, 0.1175], ["N", 0.0, 0.8333, 0.1175], ["N", 1.0, 0.3333, 0.1175], ["Ga", 0.1667, 0.6667, 0.1569], ["Ga", 0.3333, 1.0, 0.1569], ["Ga", 0.1667, 0.1667, 0.1569], ["Ga", 0.3333, 0.5, 0.1569], ["Ga", 0.5, 0.8333, 0.1569], ["Ga", 0.5, 0.3333, 0.1569], ["Ga", 0.6667, 0.6667, 0.1569], ["Ga", 0.8333, 1.0, 0.1569], ["Ga", 0.6667, 0.1667, 0.1569], ["Ga", 0.8333, 0.5, 0.1569], ["Ga", 0.0, 0.8333, 0.1569], ["Ga", 1.0, 0.3333, 0.1569], ["N", 0.0, 0.5, 0.1698], ["N", 0.1667, 0.8333, 0.1698], ["N", 0.0, 0.0, 0.1698], ["N", 0.1667, 0.3333, 0.1698], ["N", 0.3333, 0.6667, 0.1698], ["N", 0.3333, 0.1667, 0.1698], ["N", 0.5, 0.5, 0.1698], ["N", 0.6667, 0.8333, 0.1698], ["N", 0.5, 0.0, 0.1698], ["N", 0.6667, 0.3333, 0.1698], ["N", 0.8333, 0.6667, 0.1698], ["N", 0.8333, 0.1667, 0.1698], ["Ga", 0.0, 0.5, 0.2093], ["Ga", 0.1667, 0.8333, 0.2093], ["Ga", 0.0, 0.0, 0.2093], ["Ga", 0.1667, 0.3333, 0.2093], ["Ga", 0.3333, 0.6667, 0.2093], ["Ga", 0.3333, 0.1667, 0.2093], ["Ga", 0.5, 0.5, 0.2093], ["Ga", 0.6667, 0.8333, 0.2093], ["Ga", 0.5, 0.0, 0.2093], ["Ga", 0.6667, 0.3333, 0.2093], ["Ga", 0.8333, 0.6667, 0.2093], ["Ga", 0.8333, 0.1667, 0.2093], ["N", 0.1667, 0.6667, 0.2221], ["N", 0.3333, 1.0, 0.2221], ["N", 0.1667, 0.1667, 0.2221], ["N", 0.3333, 0.5, 0.2221], ["N", 0.5, 0.8333, 0.2221], ["N", 0.5, 0.3333, 0.2221], ["N", 0.6667, 0.6667, 0.2221], ["N", 0.8333, 1.0, 0.2221], ["N", 0.6667, 0.1667, 0.2221], ["N", 0.8333, 0.5, 0.2221], ["N", 0.0, 0.8333, 0.2221], ["N", 1.0, 0.3333, 0.2221], ["H", 0.3333, 1.0, 0.2427], ["H", 0.1667, 0.1667, 0.2427], ["H", 0.3333, 0.5, 0.2427], ["H", 0.5, 0.8333, 0.2427], ["H", 0.6667, 0.6667, 0.2427], ["H", 0.6667, 0.1667, 0.2427], ["H", 0.8333, 0.5, 0.2427], ["H", 0.0, 0.8333, 0.2427], ["H", 1.0, 0.3333, 0.2427], ["O", 0.1746, 0.3673, 0.8218], ["O", 0.752, 0.9901, 0.878], ["Zn", 0.219, 0.1418, 0.7075], ["Zn", 0.6891, 0.5047, 0.941], ["Zn", 0.6574, 0.5379, 0.6268], ["Zn", 0.6671, 0.1109, 0.8844], ["O", 0.3163, 0.4775, 0.7561], ["O", 0.169, 0.4939, 0.9067], ["O", 0.2522, 0.5243, 0.6945], ["O", 0.0274, 0.257, 0.7555], ["Zn", 0.8414, 0.8381, 0.6229], ["Zn", 0.3198, 0.9108, 0.7383], ["O", 0.8149, 0.158, 0.6026], ["Al", 0.3291, 0.8196, 0.6228], ["O", 0.3182, 0.159, 0.6032], ["O", 0.6063, 0.2228, 0.8105], ["Zn", 0.0473, 0.1671, 0.8277], ["O", 0.348, 0.3472, 0.7066], ["O", 0.1784, 0.0009, 0.7332], ["Zn", 0.6024, 0.2096, 0.7699], ["Zn", 0.6242, 0.0187, 0.7218], ["Zn", 0.4564, 0.4283, 0.7387], ["O", 0.346, 0.179, 0.9651], ["Zn", 0.9798, 0.8501, 0.7341], ["Al", 0.4177, 0.3363, 0.6749], ["Zn", 0.9321, 0.1232, 0.7248], ["O", 0.6754, 0.1693, 0.9227], ["O", 0.831, 0.6624, 0.6053], ["Al", 0.9215, 0.0329, 0.8893], ["O", 0.8155, 0.6752, 0.9618], ["O", 0.2713, 0.6956, 0.8004], ["Zn", 0.3239, 0.332, 0.6147], ["Zn", 0.1307, 0.3024, 0.8891], ["O", 0.1776, 0.6638, 0.641], ["Zn", 0.9353, 0.9714, 0.6743], ["O", 0.5083, 0.5244, 0.9637], ["Zn", 0.097, 0.7827, 0.8472], ["O", 0.1464, 0.8189, 0.8854], ["O", 0.8805, 0.5666, 0.6588], ["O", 0.8787, 0.8656, 0.9052], ["O", 0.4668, 0.2586, 0.7519], ["O", 0.4557, 0.0178, 0.7113], ["Zn", 0.3318, 0.9658, 0.6793], ["Zn", 0.4574, 0.0995, 0.8386], ["Zn", 0.3955, 0.8084, 0.8387], ["O", 0.6784, 0.8347, 0.6016], ["O", 0.6305, 0.0554, 0.7598], ["O", 0.5718, 0.9313, 0.8252], ["O", 0.0197, 0.314, 0.6483], ["Zn", 0.687, 0.7945, 0.7382], ["Zn", 0.6555, 0.9841, 0.6191], ["Zn", 0.9909, 0.7489, 0.676], ["O", 0.4696, 0.0227, 0.874], ["O", 0.1925, 0.8452, 0.9631], ["O", 0.1616, 0.3421, 0.6012], ["Zn", 0.8463, 0.8442, 0.9452], ["Zn", 0.6107, 0.9429, 0.7884], ["O", 0.3338, 0.9713, 0.6412], ["O", 0.5255, 0.6798, 0.9068], ["Zn", 0.1627, 0.3404, 0.6744], ["O", 0.7322, 0.5615, 0.8028], ["O", 0.4835, 0.8275, 0.6422], ["O", 0.0106, 0.4668, 0.7198], ["O", 0.577, 0.7563, 0.774], ["O", 0.3369, 0.8176, 0.9157], ["O", 0.6667, 0.3378, 0.9628], ["Zn", 0.0124, 0.175, 0.9503], ["Zn", 0.97, 0.0682, 0.7769], ["O", 0.2911, 0.9142, 0.8314], ["Zn", 0.511, 0.216, 0.7144], ["O", 0.3217, 0.0689, 0.9167], ["O", 0.5788, 0.6087, 0.7214], ["O", 0.8366, 0.5384, 0.9138], ["O", 0.9929, 0.168, 0.913], ["Zn", 0.8248, 0.3311, 0.9448], ["Zn", 0.843, 0.1972, 0.6693], ["O", 0.4853, 0.9783, 0.6013], ["Zn", 0.5039, 0.6837, 0.6198], ["O", 0.5981, 0.8456, 0.7067], ["O", 0.0439, 0.749, 0.8096], ["Zn", 0.4465, 0.3121, 0.886], ["Al", 0.3341, 0.831, 0.9502], ["O", 1.0, 0.0152, 0.6038], ["Zn", 0.6845, 0.6476, 0.687], ["O", 0.1888, 0.3421, 0.9619], ["Zn", 0.8072, 0.6672, 0.8353], ["O", 0.9842, 0.6975, 0.7522], ["Zn", 0.5141, 0.6812, 0.9448], ["O", 0.5945, 0.4398, 0.664], ["O", 0.7277, 0.2663, 0.6535], ["Al", 0.8321, 0.3492, 0.7241], ["Zn", 0.1853, 0.6332, 0.6779], ["Zn", 0.4221, 0.6666, 0.7122], ["O", 0.3113, 0.353, 0.6519], ["O", 0.9555, 0.4428, 0.807], ["O", 0.3306, 0.6721, 0.6018], ["Zn", 0.3683, 0.3485, 0.9479], ["O", 0.9968, 0.4757, 0.9617], ["Zn", 0.7928, 0.3077, 0.8265], ["Zn", 0.9911, 0.1764, 0.6193], ["Zn", 0.5988, 0.6231, 0.7934], ["O", 0.3349, 0.6764, 0.9623], ["O", 0.7075, 0.3679, 0.7051], ["O", 0.1624, 0.7813, 0.6943], ["Zn", 0.6241, 0.8509, 0.668], ["Zn", 0.6697, 0.0256, 0.9466], ["O", 0.1617, 0.1463, 0.7909], ["O", 0.0188, 0.0042, 0.962], ["Zn", 0.9959, 0.6502, 0.6231], ["Zn", 0.6763, 0.7795, 0.8838], ["Zn", 0.8071, 0.3223, 0.6178], ["Zn", 0.9117, 0.5934, 0.785], ["O", 0.6667, 0.7068, 0.6504], ["Zn", 0.9359, 0.7254, 0.8974], ["O", 0.0542, 0.1481, 0.6942], ["Zn", 0.3611, 0.5806, 0.8859], ["O", 0.4863, 0.9804, 0.9633], ["O", 0.0472, 0.1234, 0.8645], ["Zn", 0.1002, 0.6631, 0.7292], ["O", 0.3789, 0.1651, 0.6824], ["O", 0.4952, 0.5084, 0.6037], ["O", 0.8739, 0.8004, 0.6988], ["O", 0.807, 0.1851, 0.7099], ["O", 0.7934, 0.3546, 0.7584], ["O", 0.8698, 0.072, 0.8092], ["O", 0.7808, 0.2851, 0.864], ["O", 0.9751, 0.4822, 0.6025], ["Al", 0.2222, 0.8301, 0.7996], ["Zn", 0.1434, 0.4917, 0.621], ["Zn", 0.2505, 0.3483, 0.7857], ["Zn", 0.2732, 0.1036, 0.7669], ["O", 0.2684, 0.6424, 0.8579], ["Zn", 0.8221, 0.4457, 0.8818], ["O", 0.3219, 0.3932, 0.8775], ["Zn", 0.5087, 0.1889, 0.9373], ["O", 0.4453, 0.445, 0.8053], ["Zn", 0.151, 0.5299, 0.823], ["Al", 0.3256, 0.9457, 0.8956], ["O", 0.7148, 0.7613, 0.8468], ["Zn", 0.4767, 0.1375, 0.6192], ["Zn", 0.1645, 0.9801, 0.6223], ["Zn", 0.7448, 0.9461, 0.837], ["O", 0.874, 0.9487, 0.7464], ["Zn", 0.1629, 0.4967, 0.9453], ["Zn", 0.9329, 0.3266, 0.7763], ["O", 0.3136, 0.9549, 0.7755], ["Zn", 0.1603, 0.429, 0.7305], ["O", 0.7996, 0.0132, 0.6549], ["O", 0.0107, 0.8888, 0.6486], ["Zn", 0.3657, 0.6685, 0.7697], ["O", 0.6344, 0.3169, 0.6042], ["O", 0.5089, 0.3627, 0.9211], ["O", 0.8442, 0.1695, 0.9643], ["O", 0.4526, 0.2761, 0.849], ["Al", 0.7369, 0.4095, 0.6703], ["Zn", 0.1941, 0.0125, 0.9471], ["O", 0.168, 0.819, 0.6026], ["Zn", 0.5674, 0.3723, 0.814], ["O", 0.6769, 0.8559, 0.9602], ["Zn", 0.1796, 0.6611, 0.8928], ["Zn", 0.3393, 0.3728, 0.8392], ["O", 0.9073, 0.629, 0.8615], ["O", 0.3053, 0.7216, 0.7373]]}, "structure_after_r2scan": {"lattice_angstrom": [[9.567, 5.524, 0.0], [-9.567, 5.524, 0.0], [0.0, 0.0, 49.647]], "sites_fractional": [["Ga", 0.9935, 0.4956, 0.5652], ["Ga", 0.1638, 0.8283, 0.5659], ["Ga", 0.9979, 0.001, 0.5664], ["Ga", 0.1636, 0.3337, 0.5638], ["Ga", 0.3307, 0.6652, 0.565], ["Ga", 0.3275, 0.1617, 0.5653], ["Ga", 0.499, 0.5007, 0.5656], ["Ga", 0.6674, 0.832, 0.5646], ["Ga", 0.4961, 0.9945, 0.5644], ["Ga", 0.6575, 0.3287, 0.5667], ["Ga", 0.8305, 0.6634, 0.5674], ["Ga", 0.8276, 0.1631, 0.5648], ["N", 0.1617, 0.6617, 0.5523], ["N", 0.3293, 0.9964, 0.5524], ["N", 0.1637, 0.1654, 0.5523], ["N", 0.3328, 0.4999, 0.5521], ["N", 0.4992, 0.83, 0.5518], ["N", 0.494, 0.3312, 0.5529], ["N", 0.6666, 0.6643, 0.5527], ["N", 0.8324, 0.9996, 0.552], ["N", 0.6617, 0.1649, 0.5525], ["N", 0.8262, 0.496, 0.5532], ["N", 0.9969, 0.8316, 0.5538], ["N", 0.9947, 0.3303, 0.552], ["Ga", 0.1661, 0.6661, 0.5131], ["Ga", 0.3327, 0.9995, 0.5131], ["Ga", 0.1662, 0.1662, 0.513], ["Ga", 0.3338, 0.5004, 0.5129], ["Ga", 0.5001, 0.8329, 0.5128], ["Ga", 0.4994, 0.3332, 0.5134], ["Ga", 0.6671, 0.6662, 0.5133], ["Ga", 0.8337, 0.0002, 0.513], ["Ga", 0.6661, 0.1669, 0.5131], ["Ga", 0.832, 0.4996, 0.5136], ["Ga", 0.9993, 0.833, 0.5138], ["Ga", 0.9991, 0.3331, 0.5128], ["N", 0.0, 0.5, 0.4999], ["N", 0.1667, 0.8333, 0.4999], ["N", 0.0, 0.0, 0.4999], ["N", 0.1667, 0.3333, 0.4999], ["N", 0.3333, 0.6667, 0.4999], ["N", 0.3333, 0.1667, 0.4999], ["N", 0.5, 0.5, 0.4999], ["N", 0.6667, 0.8333, 0.4999], ["N", 0.5, 0.0, 0.4999], ["N", 0.6667, 0.3333, 0.4999], ["N", 0.8333, 0.6667, 0.4999], ["N", 0.8333, 0.1667, 0.4999], ["Ga", 0.0, 0.5, 0.4605], ["Ga", 0.1667, 0.8333, 0.4605], ["Ga", 0.0, 0.0, 0.4605], ["Ga", 0.1667, 0.3333, 0.4605], ["Ga", 0.3333, 0.6667, 0.4605], ["Ga", 0.3333, 0.1667, 0.4605], ["Ga", 0.5, 0.5, 0.4605], ["Ga", 0.6667, 0.8333, 0.4605], ["Ga", 0.5, 0.0, 0.4605], ["Ga", 0.6667, 0.3333, 0.4605], ["Ga", 0.8333, 0.6667, 0.4605], ["Ga", 0.8333, 0.1667, 0.4605], ["N", 0.1667, 0.6667, 0.4476], ["N", 0.3333, 1.0, 0.4476], ["N", 0.1667, 0.1667, 0.4476], ["N", 0.3333, 0.5, 0.4476], ["N", 0.5, 0.8333, 0.4476], ["N", 0.5, 0.3333, 0.4476], ["N", 0.6667, 0.6667, 0.4476], ["N", 0.8333, 1.0, 0.4476], ["N", 0.6667, 0.1667, 0.4476], ["N", 0.8333, 0.5, 0.4476], ["N", 0.0, 0.8333, 0.4476], ["N", 1.0, 0.3333, 0.4476], ["Ga", 0.1667, 0.6667, 0.4082], ["Ga", 0.3333, 1.0, 0.4082], ["Ga", 0.1667, 0.1667, 0.4082], ["Ga", 0.3333, 0.5, 0.4082], ["Ga", 0.5, 0.8333, 0.4082], ["Ga", 0.5, 0.3333, 0.4082], ["Ga", 0.6667, 0.6667, 0.4082], ["Ga", 0.8333, 1.0, 0.4082], ["Ga", 0.6667, 0.1667, 0.4082], ["Ga", 0.8333, 0.5, 0.4082], ["Ga", 0.0, 0.8333, 0.4082], ["Ga", 1.0, 0.3333, 0.4082], ["N", 0.0, 0.5, 0.3953], ["N", 0.1667, 0.8333, 0.3953], ["N", 0.0, 0.0, 0.3953], ["N", 0.1667, 0.3333, 0.3953], ["N", 0.3333, 0.6667, 0.3953], ["N", 0.3333, 0.1667, 0.3953], ["N", 0.5, 0.5, 0.3953], ["N", 0.6667, 0.8333, 0.3953], ["N", 0.5, 0.0, 0.3953], ["N", 0.6667, 0.3333, 0.3953], ["N", 0.8333, 0.6667, 0.3953], ["N", 0.8333, 0.1667, 0.3953], ["Ga", 0.0, 0.5, 0.3559], ["Ga", 0.1667, 0.8333, 0.3559], ["Ga", 0.0, 0.0, 0.3559], ["Ga", 0.1667, 0.3333, 0.3559], ["Ga", 0.3333, 0.6667, 0.3559], ["Ga", 0.3333, 0.1667, 0.3559], ["Ga", 0.5, 0.5, 0.3559], ["Ga", 0.6667, 0.8333, 0.3559], ["Ga", 0.5, 0.0, 0.3559], ["Ga", 0.6667, 0.3333, 0.3559], ["Ga", 0.8333, 0.6667, 0.3559], ["Ga", 0.8333, 0.1667, 0.3559], ["N", 0.1667, 0.6667, 0.343], ["N", 0.3333, 1.0, 0.343], ["N", 0.1667, 0.1667, 0.343], ["N", 0.3333, 0.5, 0.343], ["N", 0.5, 0.8333, 0.343], ["N", 0.5, 0.3333, 0.343], ["N", 0.6667, 0.6667, 0.343], ["N", 0.8333, 1.0, 0.343], ["N", 0.6667, 0.1667, 0.343], ["N", 0.8333, 0.5, 0.343], ["N", 0.0, 0.8333, 0.343], ["N", 1.0, 0.3333, 0.343], ["H", 0.3333, 1.0, 0.3225], ["H", 0.1667, 0.1667, 0.3225], ["H", 0.3333, 0.5, 0.3225], ["H", 0.5, 0.8333, 0.3225], ["H", 0.6667, 0.6667, 0.3225], ["H", 0.6667, 0.1667, 0.3225], ["H", 0.8333, 0.5, 0.3225], ["H", 0.0, 0.8333, 0.3225], ["H", 1.0, 0.3333, 0.3225], ["Ga", 0.001, 0.4995, 0.9984], ["Ga", 0.1695, 0.8344, 0.9999], ["Ga", 0.006, 0.001, 0.9997], ["Ga", 0.1725, 0.3359, 0.0], ["Ga", 0.3365, 0.6674, 0.0007], ["Ga", 0.3395, 0.1707, 0.0013], ["Ga", 0.5064, 0.5079, 0.0002], ["Ga", 0.6716, 0.8387, 0.9985], ["Ga", 0.5011, 0.0019, 0.0008], ["Ga", 0.6688, 0.3361, 0.9996], ["Ga", 0.8341, 0.668, 0.9978], ["Ga", 0.8385, 0.1713, 0.0008], ["N", 0.1684, 0.6668, 0.0123], ["N", 0.3355, 0.0016, 0.0136], ["N", 0.1697, 0.1684, 0.0129], ["N", 0.3366, 0.5024, 0.013], ["N", 0.5042, 0.835, 0.0126], ["N", 0.5049, 0.34, 0.0131], ["N", 0.6719, 0.674, 0.0126], ["N", 0.8385, 0.002, 0.0122], ["N", 0.6688, 0.1684, 0.0127], ["N", 0.8368, 0.5035, 0.012], ["N", 0.0022, 0.833, 0.012], ["N", 0.0061, 0.3364, 0.013], ["Ga", 0.1663, 0.6663, 0.0519], ["Ga", 0.3334, 1.0, 0.0526], ["Ga", 0.1667, 0.1669, 0.0523], ["Ga", 0.3337, 0.5001, 0.0524], ["Ga", 0.5011, 0.8335, 0.0522], ["Ga", 0.5011, 0.3346, 0.0523], ["Ga", 0.6678, 0.6681, 0.0519], ["Ga", 0.8338, 0.9997, 0.0519], ["Ga", 0.6668, 0.1672, 0.0522], ["Ga", 0.8341, 0.501, 0.0515], ["Ga", 0.9998, 0.8327, 0.0517], ["Ga", 0.0012, 0.3343, 0.0522], ["N", 0.0, 0.5, 0.0652], ["N", 0.1667, 0.8333, 0.0652], ["N", 0.0, 0.0, 0.0652], ["N", 0.1667, 0.3333, 0.0652], ["N", 0.3333, 0.6667, 0.0652], ["N", 0.3333, 0.1667, 0.0652], ["N", 0.5, 0.5, 0.0652], ["N", 0.6667, 0.8333, 0.0652], ["N", 0.5, 0.0, 0.0652], ["N", 0.6667, 0.3333, 0.0652], ["N", 0.8333, 0.6667, 0.0652], ["N", 0.8333, 0.1667, 0.0652], ["Ga", 0.0, 0.5, 0.1046], ["Ga", 0.1667, 0.8333, 0.1046], ["Ga", 0.0, 0.0, 0.1046], ["Ga", 0.1667, 0.3333, 0.1046], ["Ga", 0.3333, 0.6667, 0.1046], ["Ga", 0.3333, 0.1667, 0.1046], ["Ga", 0.5, 0.5, 0.1046], ["Ga", 0.6667, 0.8333, 0.1046], ["Ga", 0.5, 0.0, 0.1046], ["Ga", 0.6667, 0.3333, 0.1046], ["Ga", 0.8333, 0.6667, 0.1046], ["Ga", 0.8333, 0.1667, 0.1046], ["N", 0.1667, 0.6667, 0.1175], ["N", 0.3333, 1.0, 0.1175], ["N", 0.1667, 0.1667, 0.1175], ["N", 0.3333, 0.5, 0.1175], ["N", 0.5, 0.8333, 0.1175], ["N", 0.5, 0.3333, 0.1175], ["N", 0.6667, 0.6667, 0.1175], ["N", 0.8333, 1.0, 0.1175], ["N", 0.6667, 0.1667, 0.1175], ["N", 0.8333, 0.5, 0.1175], ["N", 0.0, 0.8333, 0.1175], ["N", 1.0, 0.3333, 0.1175], ["Ga", 0.1667, 0.6667, 0.1569], ["Ga", 0.3333, 1.0, 0.1569], ["Ga", 0.1667, 0.1667, 0.1569], ["Ga", 0.3333, 0.5, 0.1569], ["Ga", 0.5, 0.8333, 0.1569], ["Ga", 0.5, 0.3333, 0.1569], ["Ga", 0.6667, 0.6667, 0.1569], ["Ga", 0.8333, 1.0, 0.1569], ["Ga", 0.6667, 0.1667, 0.1569], ["Ga", 0.8333, 0.5, 0.1569], ["Ga", 0.0, 0.8333, 0.1569], ["Ga", 1.0, 0.3333, 0.1569], ["N", 0.0, 0.5, 0.1698], ["N", 0.1667, 0.8333, 0.1698], ["N", 0.0, 0.0, 0.1698], ["N", 0.1667, 0.3333, 0.1698], ["N", 0.3333, 0.6667, 0.1698], ["N", 0.3333, 0.1667, 0.1698], ["N", 0.5, 0.5, 0.1698], ["N", 0.6667, 0.8333, 0.1698], ["N", 0.5, 0.0, 0.1698], ["N", 0.6667, 0.3333, 0.1698], ["N", 0.8333, 0.6667, 0.1698], ["N", 0.8333, 0.1667, 0.1698], ["Ga", 0.0, 0.5, 0.2093], ["Ga", 0.1667, 0.8333, 0.2093], ["Ga", 0.0, 0.0, 0.2093], ["Ga", 0.1667, 0.3333, 0.2093], ["Ga", 0.3333, 0.6667, 0.2093], ["Ga", 0.3333, 0.1667, 0.2093], ["Ga", 0.5, 0.5, 0.2093], ["Ga", 0.6667, 0.8333, 0.2093], ["Ga", 0.5, 0.0, 0.2093], ["Ga", 0.6667, 0.3333, 0.2093], ["Ga", 0.8333, 0.6667, 0.2093], ["Ga", 0.8333, 0.1667, 0.2093], ["N", 0.1667, 0.6667, 0.2221], ["N", 0.3333, 1.0, 0.2221], ["N", 0.1667, 0.1667, 0.2221], ["N", 0.3333, 0.5, 0.2221], ["N", 0.5, 0.8333, 0.2221], ["N", 0.5, 0.3333, 0.2221], ["N", 0.6667, 0.6667, 0.2221], ["N", 0.8333, 1.0, 0.2221], ["N", 0.6667, 0.1667, 0.2221], ["N", 0.8333, 0.5, 0.2221], ["N", 0.0, 0.8333, 0.2221], ["N", 1.0, 0.3333, 0.2221], ["H", 0.3333, 1.0, 0.2427], ["H", 0.1667, 0.1667, 0.2427], ["H", 0.3333, 0.5, 0.2427], ["H", 0.5, 0.8333, 0.2427], ["H", 0.6667, 0.6667, 0.2427], ["H", 0.6667, 0.1667, 0.2427], ["H", 0.8333, 0.5, 0.2427], ["H", 0.0, 0.8333, 0.2427], ["H", 1.0, 0.3333, 0.2427], ["O", 0.1735, 0.3646, 0.824], ["O", 0.7489, 0.9774, 0.8759], ["Zn", 0.2189, 0.1484, 0.7083], ["Zn", 0.6849, 0.5021, 0.9409], ["Zn", 0.6581, 0.5355, 0.6277], ["Zn", 0.6624, 0.0995, 0.8837], ["O", 0.3148, 0.4683, 0.7575], ["O", 0.1666, 0.4868, 0.9072], ["O", 0.2506, 0.521, 0.695], ["O", 0.0291, 0.2536, 0.7551], ["Zn", 0.8424, 0.8352, 0.6232], ["Zn", 0.3831, 0.9127, 0.7448], ["O", 0.8166, 0.1565, 0.6026], ["Al", 0.3297, 0.8162, 0.6238], ["O", 0.319, 0.1555, 0.6033], ["O", 0.5983, 0.2178, 0.8102], ["Zn", 0.0502, 0.161, 0.8272], ["O", 0.3552, 0.352, 0.7066], ["O", 0.1403, 0.0267, 0.7371], ["Zn", 0.5999, 0.2082, 0.7701], ["Zn", 0.6348, 0.0225, 0.7192], ["Zn", 0.4565, 0.4251, 0.7399], ["O", 0.3475, 0.1772, 0.9645], ["Zn", 0.9721, 0.8443, 0.7358], ["Al", 0.4188, 0.3322, 0.6751], ["Zn", 0.9404, 0.1161, 0.7249], ["O", 0.673, 0.1666, 0.9214], ["O", 0.831, 0.6594, 0.6056], ["Al", 0.9164, 0.0192, 0.8886], ["O", 0.8159, 0.6739, 0.9609], ["O", 0.252, 0.6829, 0.7995], ["Zn", 0.3253, 0.3298, 0.6148], ["Zn", 0.1224, 0.2899, 0.8892], ["O", 0.1785, 0.6608, 0.6419], ["Zn", 0.9369, 0.9691, 0.6742], ["O", 0.5081, 0.5256, 0.963], ["Zn", 0.0993, 0.7807, 0.8493], ["O", 0.1444, 0.8116, 0.8871], ["O", 0.8823, 0.5628, 0.6595], ["O", 0.8738, 0.8526, 0.9043], ["O", 0.4626, 0.2523, 0.7523], ["O", 0.4584, 0.0151, 0.7115], ["Zn", 0.3291, 0.9596, 0.6807], ["Zn", 0.4493, 0.0952, 0.8378], ["Zn", 0.4004, 0.8215, 0.843], ["O", 0.6791, 0.832, 0.6018], ["O", 0.5896, 0.0303, 0.7585], ["O", 0.5709, 0.929, 0.8252], ["O", 0.0225, 0.3146, 0.6478], ["Zn", 0.677, 0.7859, 0.7411], ["Zn", 0.6574, 0.9823, 0.6196], ["Zn", 0.9908, 0.7458, 0.6769], ["O", 0.4626, 0.0025, 0.8724], ["O", 0.1958, 0.8467, 0.9627], ["O", 0.1631, 0.3403, 0.6011], ["Zn", 0.8462, 0.8439, 0.9443], ["Zn", 0.6024, 0.9355, 0.7883], ["O", 0.3354, 0.9685, 0.6421], ["O", 0.5308, 0.6754, 0.9044], ["Zn", 0.1655, 0.3419, 0.6743], ["O", 0.7304, 0.5527, 0.8026], ["O", 0.4851, 0.8246, 0.6424], ["O", 0.0147, 0.4739, 0.7211], ["O", 0.5729, 0.7497, 0.777], ["O", 0.3415, 0.8177, 0.9161], ["O", 0.6682, 0.3366, 0.9627], ["Zn", 0.0103, 0.1733, 0.9497], ["Zn", 0.9807, 0.0675, 0.7757], ["O", 0.2843, 0.9083, 0.831], ["Zn", 0.5099, 0.2117, 0.7149], ["O", 0.3239, 0.0735, 0.9146], ["O", 0.5796, 0.6062, 0.7225], ["O", 0.8373, 0.5167, 0.9153], ["O", 0.9824, 0.1542, 0.9124], ["Zn", 0.8291, 0.3468, 0.9421], ["Zn", 0.8494, 0.1961, 0.6696], ["O", 0.4867, 0.9767, 0.6015], ["Zn", 0.5044, 0.6807, 0.6202], ["O", 0.5978, 0.8411, 0.707], ["O", 0.0296, 0.7432, 0.8123], ["Zn", 0.431, 0.2874, 0.8876], ["Al", 0.3376, 0.8305, 0.9505], ["O", 0.0001, 0.0128, 0.6039], ["Zn", 0.6861, 0.6504, 0.6884], ["O", 0.1886, 0.3386, 0.9615], ["Zn", 0.8384, 0.6776, 0.8315], ["O", 0.9857, 0.6959, 0.7539], ["Zn", 0.5198, 0.6828, 0.9427], ["O", 0.5951, 0.432, 0.664], ["O", 0.7306, 0.2629, 0.6542], ["Al", 0.8384, 0.3482, 0.725], ["Zn", 0.1762, 0.6262, 0.6792], ["Zn", 0.423, 0.6579, 0.7127], ["O", 0.3123, 0.3481, 0.652], ["O", 0.9506, 0.435, 0.8075], ["O", 0.3307, 0.6698, 0.6021], ["Zn", 0.3688, 0.3479, 0.9475], ["O", 0.0011, 0.48, 0.9616], ["Zn", 0.7857, 0.298, 0.8259], ["Zn", 0.9927, 0.1746, 0.6194], ["Zn", 0.6058, 0.6437, 0.8041], ["O", 0.3383, 0.6761, 0.9621], ["O", 0.7101, 0.3631, 0.7061], ["O", 0.1617, 0.78, 0.6954], ["Zn", 0.6243, 0.8479, 0.6684], ["Zn", 0.6737, 0.0312, 0.9464], ["O", 0.1629, 0.1448, 0.7939], ["O", 0.0198, 0.0027, 0.9613], ["Zn", 0.9972, 0.6475, 0.624], ["Zn", 0.6703, 0.767, 0.8783], ["Zn", 0.8086, 0.3202, 0.6183], ["Zn", 0.8994, 0.5702, 0.7837], ["O", 0.6669, 0.7025, 0.6512], ["Zn", 0.9305, 0.7101, 0.8993], ["O", 0.0525, 0.149, 0.6925], ["Zn", 0.3573, 0.5686, 0.8863], ["O", 0.4886, 0.9816, 0.9632], ["O", 0.0418, 0.1083, 0.8637], ["Zn", 0.1139, 0.6751, 0.7314], ["O", 0.3739, 0.1595, 0.6836], ["O", 0.4973, 0.507, 0.6038], ["O", 0.8762, 0.7997, 0.6993], ["O", 0.8155, 0.1854, 0.7105], ["O", 0.7945, 0.3389, 0.7595], ["O", 0.8726, 0.0916, 0.8071], ["O", 0.7734, 0.2734, 0.8635], ["O", 0.9766, 0.4811, 0.6026], ["Al", 0.2064, 0.8178, 0.8], ["Zn", 0.1438, 0.4891, 0.6216], ["Zn", 0.2574, 0.3485, 0.7883], ["Zn", 0.2681, 0.0968, 0.767], ["O", 0.2721, 0.643, 0.8589], ["Zn", 0.8167, 0.4366, 0.8808], ["O", 0.3143, 0.3784, 0.8797], ["Zn", 0.5126, 0.1894, 0.9374], ["O", 0.4474, 0.4529, 0.8091], ["Zn", 0.149, 0.5252, 0.8238], ["Al", 0.325, 0.9407, 0.8958], ["O", 0.715, 0.7562, 0.8401], ["Zn", 0.4773, 0.1342, 0.6197], ["Zn", 0.1667, 0.9769, 0.6232], ["Zn", 0.752, 0.9567, 0.8347], ["O", 0.8595, 0.9428, 0.7479], ["Zn", 0.1658, 0.4961, 0.9457], ["Zn", 0.9294, 0.3043, 0.7792], ["O", 0.2911, 0.9386, 0.7747], ["Zn", 0.16, 0.4291, 0.7319], ["O", 0.7997, 0.0107, 0.6547], ["O", 0.01, 0.8836, 0.6487], ["Zn", 0.3631, 0.6547, 0.7723], ["O", 0.6358, 0.313, 0.6042], ["O", 0.5098, 0.3607, 0.9213], ["O", 0.8461, 0.1745, 0.9637], ["O", 0.4467, 0.2653, 0.8501], ["Al", 0.7386, 0.4055, 0.6712], ["Zn", 0.197, 0.0131, 0.9462], ["O", 0.1694, 0.8167, 0.603], ["Zn", 0.5673, 0.3739, 0.8148], ["O", 0.678, 0.857, 0.9594], ["Zn", 0.1815, 0.6558, 0.8936], ["Zn", 0.3364, 0.3647, 0.8413], ["O", 0.9006, 0.6233, 0.8632], ["O", 0.3128, 0.7134, 0.7386]]}, "definitions": "The barrier for holes is the channel's valence edge less the insulator's, and that for electrons is the insulator's conduction edge less the channel's. By our own rule, the glass's valence edge passes over one filled level for every 20 anions, which in oxides usually puts it 0.2 to 0.7 eV under the highest, and with nitrogen can put it further. Its conduction edge passes over up to as many empty levels that are spread over fewer than ten atoms.", "run_times": ["r²SCAN and HSE06 on the channel's crystal (4 atoms): 11 s on 16 vCPUs (Intel Xeon).", "melt, quench and vibrations of the glass with PET-MAD, 6 runs (131 atoms): 2,830 to 7,394 s each on 4 vCPUs (AMD EPYC).", "r²SCAN relaxation of the glass in the DFT code, 6 runs (131 atoms): 247 to 919 s each on 16 vCPUs (AMD EPYC).", "levels of the glass in the DFT code, once with HSE06 and twice with dielectric-dependent PBE0, 6 runs (131 atoms): 426 to 666 s each on 16 vCPUs (AMD EPYC).", "melt and quench of the insulator on the channel with PET-MAD, 10 runs (331 atoms): 1,377 to 3,104 s each on 16 vCPUs (AMD EPYC).", "r²SCAN relaxation of the stack in the DFT code, 10 runs (421 atoms): 459 to 1,028 s each on 16 vCPUs (AMD EPYC, Intel Xeon)."]}